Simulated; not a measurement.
{"material": "amorphous Hf₇₉Ba₁₂Al₉ oxide", "nominal_atomic_percent": {"Al": 3.17, "Ba": 4.23, "Hf": 27.87, "O": 64.73}, "how_its_cells_were_made": "The learned potential PET-MAD-S 1.6 cooled 6 melts of about 100 atoms (starting temperature 4400 to 4500 K) at 97 to 99 K/ps, with its pressure corrected to DFT's, to 45% of their starting temperature, and then to 300 K in a few ps. VASP, in r²SCAN+rVV10 without spin, then relaxed each glass's atoms and volume at 0 K. Springs kept the hot anions from pairing. So fast a quench leaves more disorder than a real glass has, and the composition may really crystallise or unmix.", "cells": 6, "density": {"method": "The volume that VASP's r²SCAN+rVV10 gave after the learned potential's quench.", "known_error": "It was 4% from the measured density (root mean square) in 45 oxide glasses and dense films.", "g_per_cm3": 8.26}, "thermal_conductivity": {"method": "Calculated by the harmonic theory of Allen and Feldman, in r²SCAN+rVV10 without spin, by our plane-wave PAW DFT code. That relaxed each cell's atoms again at its volume, to 0.003 eV/Å, and found its force constants by perturbation theory, at 500 eV and Γ. They were interpolated to 4×4×4 wavevectors, with the long-ranged forces of the Born charges. A mode's diffusivity sums its couplings to the others by the heat flux, and we gave that sum's delta function a Gaussian's standard deviation of 1.1 meV, which is four spacings of the lower half of the modes. The modes have Bose–Einstein statistics, and the structure is frozen at every temperature. Anharmonicity, the long free paths of sound waves, any electrons' heat and a film's interfaces are left out.", "known_error": "It usually reads low, and it failed its check on films. For about 55 bulk oxide glasses at room temperature, it gave a median 0.8 of the measured value, and 0.65 to 1.1 for eight in ten. About a quarter of those were measured as diffusivities, which we multiplied by our own heat capacities. For 19 oxide and nitride films the median was 0.8 too, but that range was 0.5 to 1.6, and it predicted the changes between one laboratory's films no better than assuming none. In–Zn and In–Ga–Zn oxides read 0.45 to 0.75, and no oxide of Hf or Zr could be checked. Other temperatures are nearly unchecked, and the cold values can be much lower still, as Si₃N₄'s was at 100 K.", "numerical_tests": "In tests on three to fourteen oxide cells each, other k-points, a higher cutoff or HSE06 moved the value at 300 K by under 2%. Twice the atoms moved Al₂O₃'s by 2%, and SiO₂'s by −1 ± 8%. VASP's force constants, with our own sum, agreed within 3% in two cells.", "at_300_k_w_per_m_k": 0.728, "its_standard_error_over_the_cells": 0.01, "by_cell_at_300_k_w_per_m_k": {"1": 0.685, "2": 0.708, "3": 0.763, "4": 0.735, "5": 0.736, "6": 0.74}, "thermal_diffusivity_at_300_k_mm2_per_s": 0.309, "by_temperature_w_per_m_k": {"100 K": 0.367, "150 K": 0.498, "200 K": 0.599, "250 K": 0.674, "300 K": 0.728, "400 K": 0.796, "500 K": 0.835, "600 K": 0.858}}, "minimum_thermal_conductivity": {"method": "Cahill and Pohl's formula, for comparison, with the speeds of sound from Voigt's averages of VASP's r²SCAN+rVV10 elastic constants. For those a learned potential proposed how the ions follow a strain.", "known_error": "For about 75 oxides and nitrides, the value at 300 K was a median 1.0 times the measured one, and 0.7 to 1.6 for eight in ten. Such cells' Young's moduli average about a fifth under the measured ones, so the speeds are probably a tenth low.", "longitudinal_and_transverse_speeds_km_per_s": [4.51, 2.32], "at_300_k_w_per_m_k": 0.83, "at_high_temperature_w_per_m_k": 0.9}, "thermodynamics": {"method": "Our harmonic sums over the same r²SCAN+rVV10 modes of our DFT code, at constant volume.", "known_error": "They weren't checked against measurements. They leave out anharmonicity, expansion, the glass transition and the configurational entropy.", "heat_capacity_j_per_g_k": {"100 K": 0.125, "150 K": 0.182, "200 K": 0.226, "250 K": 0.26, "300 K": 0.285, "400 K": 0.317, "500 K": 0.335, "600 K": 0.346}, "vibrational_entropy_at_300_k_j_per_k_and_mole_of_atoms": 21.1, "zero_point_energy_mev_per_atom": 66.9}, "vibrations": {"method": "Our sums over the same harmonic r²SCAN+rVV10 modes and Allen–Feldman diffusivities of our DFT code, with the cells pooled. A participation ratio is 1 where all atoms share a mode's energy equally.", "known_error": "They weren't checked against measurements. In four cells of various glasses, VASP's wavenumbers agreed within about 5 cm⁻¹ (root mean square). So small a cell describes the lowest band poorly, and overstates a localised mode's participation ratio.", "columns": ["per cent of the modes", "their mean diffusivity in mm²/s", "per cent of the conductivity at 300 K", "their mean participation ratio at Γ", "per cent of the infrared intensity at Γ, by the Born charges of every cell"], "by_wavenumber_per_cm": {"0 to 50": [2.4, 0.666, 6.9, 0.15, 0.2], "50 to 100": [9.6, 0.429, 17.3, 0.22, 0.8], "100 to 150": [10.5, 0.347, 15.1, 0.27, 1.6], "150 to 200": [8.9, 0.279, 10.0, 0.31, 2.8], "200 to 250": [7.6, 0.221, 6.5, 0.34, 5.1], "250 to 300": [6.5, 0.244, 5.8, 0.34, 10.4], "300 to 350": [6.4, 0.276, 6.2, 0.32, 12.7], "350 to 400": [6.5, 0.293, 6.2, 0.32, 13.9], "400 to 450": [6.6, 0.289, 5.8, 0.32, 10.6], "450 to 500": [6.6, 0.29, 5.4, 0.3, 10.1], "500 to 550": [6.4, 0.27, 4.4, 0.29, 9.4], "550 to 600": [5.5, 0.274, 3.6, 0.27, 7.7], "600 to 650": [4.1, 0.278, 2.4, 0.26, 4.8], "650 to 700": [3.3, 0.291, 1.8, 0.26, 2.8], "700 to 750": [3.6, 0.257, 1.6, 0.23, 2.7], "750 to 800": [2.9, 0.184, 0.8, 0.16, 1.7], "800 to 850": [1.9, 0.095, 0.2, 0.08, 1.7], "850 to 900": [0.6, 0.055, 0.0, 0.04, 0.7], "900 to 950": [0.1, 0.027, 0.0, 0.03, 0.1]}}, "dielectric_response": {"method": "Perturbation theory in r²SCAN+rVV10 by our DFT code, on a shifted 2×2×2 mesh, with the ions' part from the harmonic modes at Γ. One soft mode can dominate that part in a cell, so these are medians over every cell.", "known_error": "These weren't themselves checked against measurements. In 356 oxide cells both constants were a median 2% above those of a method in VASP, whose static constant erred by about 25% against measured oxides. That one was 1.6 to 1.8 times too high for five of nine films with much La or Zr, and only 0.4 to 0.6 of the four highest measured constants, those of Nb₂O₅, SrTa₂O₆, LaLuO₃ and a bismuth borate.", "electronic_dielectric_constant": 4.01, "static_dielectric_constant": 17.3, "mean_born_charges_e": {"Al": 2.86, "Ba": 2.85, "Hf": 4.83, "O": -2.4}}, "run_times": ["r²SCAN+rVV10 relaxation, perturbation theory with a field and Allen–Feldman sums in our DFT code, 6 runs (97 to 102 atoms): 792 to 1,036 s each on 16 vCPUs (AMD EPYC)."]}